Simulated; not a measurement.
{"formula": "Cu3AsS4", "space_group": "Pmn2_1", "property": "a calculation that gave no result", "of": {"calculation": "the dielectric response"}, "method": {"name": "the dielectric response, for the crystal as relaxed in r²SCAN", "program": "dft"}, "notes": ["The remaining notes are on the crystal's structure and ground state.", "r²SCAN puts Cu's and Ag's filled d levels too high, so such a compound's gap is typically 0.6 to 1.1 eV too narrow, and can close."], "structure": {"cell": {"a": 7.375, "b": 6.408, "c": 6.125}, "sites": [["Cu", "2a", 0, 0.1597, 0], ["Cu", "4b", 0.2493, 0.3284, 0.5047], ["As", "2a", 0, 0.8298, 0.4982], ["S", "2a", 0, 0.1573, 0.372], ["S", "2a", 0, 0.8269, 0.8647], ["S", "4b", 0.2489, 0.6625, 0.3748]], "relaxed_in": "r²SCAN", "starting_structure": "a measured one from the Crystallography Open Database"}, "ground_state": {"method": "r²SCAN", "program": "dft", "energy_above_hull_meV_per_atom": 24, "magnetic_order": "none"}, "notes_on_the_results": {"notes": ["The response to a field would need more k-points than we allow for this cell."]}, "run_times": {"this_calculation": ["r²SCAN DFPT Γ-point phonons, permittivity and Born charges with their ground state (16 atoms, 150 k-points, 1,440-point k-mesh for the field's response in a reduced basis): 33 min on 16 vCPUs (AMD EPYC).", "r²SCAN DFPT permittivity and Born charges with their ground state (16 atoms, 500 k-points): 76 min on 16 vCPUs (Intel Xeon).", "Together these used 29 vCPU-hours."]}}